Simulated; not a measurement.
{"formula": "Na2Y2B2TeO10", "space_group": "P2_1/c", "property": "dielectric response", "method": {"name": "r²SCAN perturbation theory, at 0 K", "program": "dft", "known_error": "In our tests against measurements, in r²SCAN, electronic permittivities of main-group and closed-shell compounds were typically 4% too high (65 crystals), and static ones under 20 were 4% off (85, mostly measured at room temperature)."}, "notes": ["The indices and the reflectance, at normal incidence, hold well below the gap and above the vibrations, and the polarisability is by Clausius and Mossotti's relation. A single permittivity is a mean over directions, and the single index and the reflectance follow from the mean electronic permittivity. The principal indices are listed lowest first, and the birefringence is their spread.", "Tensors have x along a and y in the plane of a and b, and a Born tensor is that of the atom at its site's listed position, with a row for each direction of the field. An element's sites are numbered in the structure's order.", "The listed frequencies are harmonic, at Γ and transverse, with each degenerate set given once. Stability away from Γ wasn't calculated.", "The values leave out spin–orbit coupling.", "The remaining notes are on the crystal's structure and ground state.", "The gap in r²SCAN is typically 20 to 30% too narrow, by our tests."], "structure": {"cell": {"a": 6.29, "b": 9.968, "c": 6.743, "beta": 104.03}, "sites": [["Na", "4e", 0.4122, 0.1098, 0.8331], ["Y", "4e", 0.1262, 0.6667, 0.0229], ["B", "4e", 0.3373, 0.1, 0.3708], ["Te", "2a", 0, 0, 0], ["O", "4e", 0.0086, 0.1492, 0.8237], ["O", "4e", 0.1595, 0.6156, 0.3639], ["O", "4e", 0.2013, 0.0609, 0.4907], ["O", "4e", 0.2914, 0.0592, 0.1635], ["O", "4e", 0.4824, 0.6751, 0.0589]], "relaxed_in": "r²SCAN", "starting_structure": "a measured one from the Crystallography Open Database"}, "values": {"static_permittivity": 9.69, "electronic_permittivity": 3.17, "ionic_permittivity": 6.51, "refractive_index": 1.78, "principal_refractive_indices": [1.771, 1.777, 1.795], "birefringence": 0.024, "reflectance_below_the_gap": 0.079, "electronic_polarisability_Å3_per_formula_unit": 20.6, "static_permittivity_tensor": [[8.7, 0, -0.42], [0, 9.03, 0], [-0.42, 0, 11.3]], "electronic_permittivity_tensor": [[3.15, 0, 0.03], [0, 3.16, 0], [0.03, 0, 3.21]], "born_charges_e": [{"site": "Na", "mean": 1.13, "tensor": [[1.24, -0.01, -0.01], [0.03, 1.06, 0.04], [-0.03, -0.02, 1.08]]}, {"site": "Y", "mean": 3.77, "tensor": [[3.68, 0.08, -0.34], [-0.13, 3.83, 0.06], [-0.03, 0.04, 3.79]]}, {"site": "B", "mean": 2.24, "tensor": [[2.7, 1.25, 0.34], [0.79, 1.33, 0.44], [-0.26, 0.43, 2.69]]}, {"site": "Te", "mean": 4.94, "tensor": [[4.24, -0.35, 0.21], [-0.25, 5.26, 0.01], [0.17, 0.07, 5.32]]}, {"site": "O1", "mean": -2.01, "tensor": [[-1.25, 0.08, 0.21], [0.18, -2.32, 0.27], [0.09, 0.35, -2.46]]}, {"site": "O2", "mean": -1.96, "tensor": [[-1.48, -0.39, 0.4], [-0.26, -2.14, 0.22], [0.41, 0.25, -2.26]]}, {"site": "O3", "mean": -1.91, "tensor": [[-2.39, -0.15, 0.44], [-0.16, -1.75, 0.18], [0.49, 0.24, -1.59]]}, {"site": "O4", "mean": -1.76, "tensor": [[-1.57, -0.26, -0.56], [-0.19, -1.19, -0.44], [-0.28, -0.43, -2.51]]}, {"site": "O5", "mean": -1.97, "tensor": [[-3.06, 0.7, -0.57], [0.58, -1.45, 0.25], [-0.49, 0.23, -1.41]]}], "infrared_active_frequencies_cm-1": [72, 82, 89, 113, 128, 142, 143, 162, 164, 166, 177, 183, 198, 215, 230, 246, 247, 265, 269, 273, 285, 293, 307, 312, 318, 369, 377, 386, 399, 400, 406, 408, 412, 473, 475, 611, 611, 634, 643, 649, 666, 689, 712, 717, 758, 940, 941, 1178, 1182, 1362, 1377], "permittivity_that_each_adds": [0.0, 0.05, 0.82, 0.0, 0.11, 0.01, 0.0, 0.52, 0.23, 0.03, 0.11, 0.1, 0.31, 0.85, 0.0, 0.0, 0.32, 0.22, 0.19, 0.0, 0.04, 0.05, 0.23, 0.18, 0.11, 0.12, 0.03, 0.23, 0.03, 0.01, 0.47, 0.0, 0.28, 0.02, 0.12, 0.03, 0.0, 0.18, 0.02, 0.0, 0.02, 0.08, 0.02, 0.03, 0.04, 0.0, 0.02, 0.12, 0.0, 0.03, 0.12], "other_optical_frequencies_cm-1": [113, 127, 128, 136, 140, 144, 145, 152, 166, 170, 195, 201, 212, 219, 227, 230, 248, 260, 276, 282, 298, 307, 311, 321, 342, 357, 382, 384, 397, 402, 475, 512, 589, 608, 612, 638, 643, 648, 703, 717, 746, 748, 954, 955, 1195, 1215, 1352, 1353], "highest_polar_longitudinal_frequency_cm-1": 1463}, "ground_state": {"method": "r²SCAN", "program": "dft", "energy_above_hull_meV_per_atom": 0, "magnetic_order": "none"}, "notes_on_the_results": {"notes": ["Of the 6.51 that the ions add to the mean permittivity, 0.85 comes from the vibration at 215 cm⁻¹ (kinetic energy 50% Y, 23% O and 20% Te) and 0.82 from that at 89 cm⁻¹ (53% Na, 23% O, 11% Te and 11% Y). The polar vibrations' mean frequency, weighted by what each adds and taken over inverse squares, is 180 cm⁻¹.", "The lowest optical vibration's kinetic energy is 48% Na, 25% Te and 18% O, and the highest one's 74% B and 26% O.", "The structure's symmetry forbids piezoelectricity."]}, "run_times": {"this_property": ["r²SCAN DFPT Γ-point phonons, permittivity and Born charges with their ground state (34 atoms, 24 k-points, further k-points of its own for the field's response): 76 s on 16 vCPUs (AMD EPYC)."]}}